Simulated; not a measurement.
{"formula": "SrAu2GaGe", "space_group": "P4/nmm", "property": "optical response and colour of a metal", "method": {"name": "r²SCAN", "program": "dft", "known_error": "In our tests on 21 metals, its reflectance near 633 nm missed the measured one by 4 percentage points in the median, but by 19 to 28 in copper, TiN and AuAl₂, and in an earlier test by 38 in VN."}, "notes": ["The spectrum is that of independent particles, without local fields or spin–orbit coupling. The free electrons' damping isn't calculated, but taken as 0.1 eV. The transitions between bands are smeared by 0.1 eV, and their lifetimes, which would smooth peaks and dips, are left out.", "A reflectance is a flat surface's at normal incidence, and the colour is that of its mirror reflection in daylight. They and ε are means over polarisations. The film is free-standing and has that mean ε, and the sunlight is AM1.5G. The sphere is far smaller than the wavelength, and a value for a range is a mean over photon energy. The dip is the lowest clear local minimum from 390 to 750 nm, and its place is only rough.", "r²SCAN puts the filled d bands of Au too high, so any transitions from them begin too low, in a true metal by some tenths of an eV.", "The lowest plasmon is taken as the first energy at which ε₁ rises through zero with an ε₂ under 2, or under 5 if that zero is sharp. The strongest peak of energy loss can lie far higher. Over 8 eV ε₁ often grazes zero, so the plasmon can be many eV wide, and another zero could have counted. Its energy hasn't been tested against measurement."], "values": {"unscreened_plasma_energy_of_free_electrons_eV": 5.3, "least_unscreened_plasma_energy_over_polarisations_eV": 5.04, "polarisation_of_plasmon_and_onset": "none, as they are those of the mean ε", "lowest_plasmon_eV": 12.76, "interband_onset_eV": null, "reflectance_percent": {"450 nm": 56, "550 nm": 59, "633 nm": 53, "650 nm": 52}, "permittivity_at_633_nm": {"ε1": -0.17, "ε2": 17}, "dip_in_reflectance": {"wavelength_nm": 660, "reflectance_percent": 52}, "interband_ε2": {"0.5 eV": 45, "0.75 eV": 35, "1 eV": 25, "1.25 eV": 19, "1.5 eV": 14, "2 eV": 18, "3 eV": 8.1, "5 eV": 6.3}, "plasmonic_quality_−ε1/ε2_at_633_nm": 0.01, "colour_CIELAB": {"L*": 81, "a*": -5, "b*": 3, "C*": 6}, "sunlight_absorbed_by_an_opaque_piece_percent": 37, "daylight_through_a_10_nm_film_percent": 26, "width_of_hyperbolic_range_eV": 0.0, "absorption_of_a_small_sphere_in_water_um2_per_um3": {"400 to 700 nm": 23, "700 to 1350 nm": 6.6}, "mean_interband_ε2_from_800_to_2500_nm": 28}, "structure": {"origin_choice": 2, "cell": {"a": 4.476, "c": 10.63}, "sites": [["Sr", "2c", 0.25, 0.25, 0.2459], ["Au", "2a", 0.75, 0.25, 0], ["Au", "2c", 0.25, 0.25, 0.6269], ["Ga", "2b", 0.75, 0.25, 0.5], ["Ge", "2c", 0.25, 0.25, 0.8672]], "relaxed_in": "r²SCAN", "starting_structure": "a calculated one from the Open Quantum Materials Database"}, "ground_state": {"method": "r²SCAN", "program": "dft", "energy_above_hull_meV_per_atom": 0, "magnetic_order": "none"}, "notes_on_the_results": {"notes": ["The free electrons' plasma energy is 5.30 eV (5.4 across c and 5.0 along c). The mean ε₁ first rises through zero at 4.74 eV, but with an ε₂ of 5.9 that is too damped to count as a plasmon. The lowest zero that is sharp, or has little loss, is the plasmon at 12.76 eV.", "Up to 8 eV, the mean ε₂ of the transitions between bands has a local peak of 19 at 2.1 eV. It is already over 1 at 0.3 eV, the lowest energy that is looked at, so no onset is given. A clear window, in which it stays under 1 just above the plasmon, is looked for only where the plasmon lies under 5 eV.", "At 633 nm, by axis, ε is 2.8 + 19i across c and −6.2 + 13i along c. Depending on the polarisation, it reflects 51% across c and 58% along c, a contrast of 7 points.", "The absorption of a small sphere of it in water has no strong, clear peak between 0.5 and 5 eV, but rises to 64 μm² per μm³ by 5 eV. The sphere's plasmon needs ε₁ near −3.5 and a small ε₂.", "From 3.08 eV to 4.87 eV, ε₁ is negative for one polarisation and positive for another, and that is the widest of several such stretches. But to count as hyperbolic it has to be larger in size than ε₂ in both, and no such range is 0.05 eV wide. Within that stretch it comes nearest at 4.48 eV, where ε is −1.0 + 5.2i across c and 1.4 + 6.9i along c."]}, "run_times": {"this_property": ["r²SCAN single point with independent-particle optics (10 atoms, 294 k-points, 147-point k-mesh for the optics, 149 bands, k·p interpolation between the k-points): 84 s on 4 vCPUs (AMD EPYC)."]}}